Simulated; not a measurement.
{"formula": "CuFe2(AsO4)2(OH)2", "space_group": "P-1", "property": "electric field gradients and quadrupole couplings", "method": {"name": "r²SCAN+U (U = 3 eV on Cu and 2.5 eV on Fe)", "program": "dft", "known_error": "In our tests on 74 crystals, none a known magnet or with a U, 83 quadrupole couplings lay typically 10% from the measured ones, but small ones can be far off, and in four salts with nearly degenerate d orbitals Fe's Mössbauer splittings were mostly 1.6 to 3 times too large."}, "notes": ["The gradients are for atoms at rest. Vzz is the tensor's principal value of largest size. A coupling is the size of eQVzz/h, for the isotope's tabulated quadrupole moment Q (Stone, IAEA, INDC(NDS)-0833, 2021). A site's number counts its element's sites in the structure's order.", "The gradients are those of the magnetic state, whose order, uneven filling of the orbitals or slight distortion can give a site a gradient or an asymmetry that the structure's symmetry forbids. Where it makes a site's atoms differ, the largest is given. An NQR line leaves out the hyperfine field of that order, which would split it.", "Our tests had no ²H. Where water or a CH₃, NH₃ or NH₄ group turns, a measured coupling is an average, and can be far smaller.", "The remaining notes are on the crystal's structure and ground state.", "In our tests on ten oxides and oxychlorides of divalent Cu, the gap in r²SCAN with a U missed measured ones by 0.4 eV on average, and was from 1.0 too narrow to 0.4 too wide.", "r²SCAN+U can choose the wrong magnetic order, or give one to a crystal that really has none.", "Where Cu is beyond divalent, the gap and the moments can be false: r²SCAN with a U gave both to LaCuO₃, whose films are paramagnetic metals (Wang et al., arXiv:2504.07369, 2025)."], "caution": "Some of these results are doubtful; see the notes after them.", "values": {"sites": {"Cu": {"Vzz_1e21_V_per_m2": -16.0, "asymmetry": 0.1, "Vzz_axis": "at 86° to its shortest bond (to O)", "isotope": "63Cu", "quadrupole_coupling_size_MHz": 85.2, "highest_NQR_line_MHz": 42.7}, "Fe": {"Vzz_1e21_V_per_m2": -1.41, "asymmetry": 0.98}, "H": {"Vzz_1e21_V_per_m2": 3.8, "asymmetry": 0.01, "isotope": "2H", "quadrupole_coupling_size_MHz": 0.263, "highest_NQR_line_MHz": 0.198}, "As": {"Vzz_1e21_V_per_m2": 2.99, "asymmetry": 0.74, "isotope": "75As", "quadrupole_coupling_size_MHz": 22.5, "highest_NQR_line_MHz": 12.2}, "O1": {"Vzz_1e21_V_per_m2": 12.7, "asymmetry": 0.59, "isotope": "17O", "quadrupole_coupling_size_MHz": 7.88, "highest_NQR_line_MHz": 2.23}, "O2": {"Vzz_1e21_V_per_m2": 8.75, "asymmetry": 0.28, "isotope": "17O", "quadrupole_coupling_size_MHz": 5.42, "highest_NQR_line_MHz": 1.6}, "O3": {"Vzz_1e21_V_per_m2": 13.6, "asymmetry": 0.18, "isotope": "17O", "quadrupole_coupling_size_MHz": 8.44, "highest_NQR_line_MHz": 2.52}, "O4": {"Vzz_1e21_V_per_m2": 13.7, "asymmetry": 0.14, "isotope": "17O", "quadrupole_coupling_size_MHz": 8.5, "highest_NQR_line_MHz": 2.54}, "O5": {"Vzz_1e21_V_per_m2": 13.4, "asymmetry": 0.12, "isotope": "17O", "quadrupole_coupling_size_MHz": 8.3, "highest_NQR_line_MHz": 2.48}}}, "structure": {"cell": {"a": 5.134, "b": 5.291, "c": 7.56, "alpha": 102.61, "beta": 104.19, "gamma": 102.41}, "sites": [["Cu", "1a", 0, 0, 0], ["Fe", "2i", 0.2261, 0.5926, 0.224], ["H", "2i", 0.267, 0.3398, 0.8747], ["As", "2i", 0.3182, 0.7925, 0.6908], ["O", "2i", 0.0315, 0.7607, 0.7713], ["O", "2i", 0.123, 0.3343, 0.9382], ["O", "2i", 0.2088, 0.7897, 0.4629], ["O", "2i", 0.4396, 0.5264, 0.7138], ["O", "2i", 0.4429, 0.9143, 0.1709]], "relaxed_in": "r²SCAN+U (U = 3 eV on Cu and 2.5 eV on Fe)", "starting_structure": "a measured one from the Crystallography Open Database"}, "ground_state": {"method": "r²SCAN+U", "program": "dft", "energy_above_hull_meV_per_atom": 0, "magnetic_order": "antiferromagnetic"}, "notes_on_the_results": {"notes": ["By Löwdin's projections, Cu's d orbitals hold 9.24 electrons, and dxy + dx²−y² − (dxz + dyz)/2 − dz² is −0.68, with z along the axis of Vzz. These counts move charge from anions to cations, so they compare only between sites with like neighbours, and to about 0.03 electron. A positive imbalance makes Vzz more positive, but uneven p orbitals, which aren't counted, often outweigh it.", "Where the asymmetry is near 1, Vzz's sign and axis say little.", "The remaining notes are on the crystal's structure and ground state.", "Learned potentials relaxed some other structures of this formula and put them higher, and DFT didn't calculate them, so one may still be lower.", "The electrons with a U may settle in several states, and this is the lowest that a search found in this cell."]}, "run_times": {"this_property": ["r²SCAN+U single point with electric field gradients (34 atoms, 120 k-points, spin-polarised): 54 s on 16 vCPUs (AMD EPYC).", "r²SCAN+U single point (34 atoms, 120 k-points, spin-polarised): 67 s on 16 vCPUs (AMD EPYC).", "Together these used 32 vCPU-minutes."]}}